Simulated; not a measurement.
{"formula": "DyCuGe", "space_group": "P6_3mc", "property": "electron–phonon coupling and superconductivity", "method": {"name": "Harmonic phonons and their coupling to the electrons by linear response in r²SCAN, without spin–orbit coupling, and then the isotropic Eliashberg equations, with an assumed μ* of 0.13, the conventional value (arXiv:cond-mat/9604124), which we take at the phonons' root mean square energy", "program": "our DFT code", "known_error": "In our tests on 39 superconductors it gave 0.3 to 5.5 times the measured transition temperature, and typically 1.3 times, on 20 its λ was typically 1.5 times the value inferred from experiment, and a few metals that hardly superconduct, or don't, got transitions of up to 12 K, but no crystal in those tests has 4f moments."}, "notes": ["The mesh of phonons stands for a supercell 13 Å wide. The electrons' smearing of 0.4 eV, with which the phonons were calculated, can hide a weak charge-density wave. For the sums over the Fermi surface, the phonons and their coupling were interpolated onto a much denser mesh.", "The 4f moments of Dy, which would break the pairs and could remove any transition, are left out.", "A transition temperature of zero means that none was found down to 0.1 K.", "The remaining notes are on the crystal's structure and ground state.", "Dy is calculated as trivalent, with its 4f electrons held in the core, so their moment and levels are left out. Its PAW file is pslibrary's, regenerated with an added f projector that was set by agreement with VASP."], "values": {"electron_phonon_coupling_lambda": 0.14, "lambda_by_the_element_that_moves": {"Dy": 0.05, "Cu": 0.05, "Ge": 0.04}, "three_lowest_branches_share_of_lambda_percent": 23, "most_strongly_coupled_share_of_the_zone_that_gives_half_of_lambda_percent": 18, "superconducting_temperature_without_4f_moments_K": 0.0, "superconducting_temperature_at_other_mu_star_without_4f_moments_K": {"0.10": 0, "0.16": 0}, "superconducting_temperature_anisotropic_without_4f_moments_K": 0.0, "sommerfeld_coefficient_with_phonon_enhancement_mJ_per_K2_per_mol_of_formula_units": 1.2, "states_of_both_spins_at_fermi_level_per_eV_per_atom": 0.15, "plasma_energy_eV": 2.2, "root_mean_square_fermi_speed_1e6_m_per_s": 0.47, "coupling_weighted_logarithmic_mean_phonon_energy_meV": 13, "coupling_weighted_root_mean_square_phonon_energy_meV": 16, "lambda_times_mean_square_phonon_energy_meV2": 34, "phonon_energy_below_which_half_of_lambda_lies_meV": 14, "highest_phonon_energy_meV": 30}, "structure": {"cell": {"a": 4.212, "c": 7.305}, "sites": [["Dy", "2a", 0, 0, 0], ["Cu", "2b", "1/3", "2/3", 0.2231], ["Ge", "2b", "1/3", "2/3", 0.7708]], "relaxed_in": "r²SCAN", "starting_structure": "a calculated one from the Materials Project"}, "ground_state": {"method": "r²SCAN", "program": "our DFT code", "energy_above_hull_meV_per_atom": 0, "magnetic_order_without_4f_moments": "none"}, "notes_on_the_results": {"notes": ["With an eighth of the points on the mesh for the Fermi surface, λ comes out 1% higher. The full mesh's density of states is within 3% of the converged one. The phonons' own mesh wasn't refined. At q = (0.5, 0, 0) and q = (0.5, 0, 0.5) in the reciprocal axes of the cell that is given, where a distortion would double the primitive cell, the phonons are merely interpolated, so an instability there could be missed."]}, "run_times": {"this_property": ["Our DFT code, r²SCAN single point, 2 runs (6 atoms): 9 s (144 k-points) and 11 s (1,008 k-points) on 4 vCPUs.", "Our DFT code, r²SCAN relaxation (6 atoms, 405 k-points, 3 steps): 15 s on 4 vCPUs (Intel Xeon).", "Our DFT code, r²SCAN DFPT electron–phonon coupling with its ground state, Boltzmann resistivity and Eliashberg equations (6 atoms, 486 k-points, 18-point q-mesh, 9,216-point fine k- and q-mesh): 12 min on 60 vCPUs (Intel Xeon).", "Together these used 12 vCPU-hours."]}}